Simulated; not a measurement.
{"formula": "U2N2S", "space_group": "P-3m1", "property": "altermagnetism and spin splitting", "method": {"name": "r²SCAN", "program": "dft", "known_error": "Its classing of a given order agreed with a second analysis for all 137 antiferromagnets in our tests, so it is as sure as the calculated order and structure."}, "notes": ["These values belong to the calculated collinear order, which may well not be the real one, and another order would have others.", "The values leave out spin–orbit coupling.", "The remaining notes are on the crystal's structure and ground state.", "A partly filled 5f shell has several states in r²SCAN, and a calculation can end in one that is up to 0.1 eV per atom above the lowest, with another gap and another ranking of the magnetic orders. In our tests, r²SCAN's volumes for metals with moments on uranium ran from 4% too small to 7% too large. In our tests against measurement, r²SCAN bound U₂N₃ too strongly, by 0.12 to 0.15 eV per atom, though it had UN's formation energy right.", "The moments on uranium are the spins alone, without the orbital moment, which opposes the spin and is usually as large or larger. The real moments on uranium, and their order, may be quite different, and in many such metals they vanish.", "DFT can miss strong correlation in the 5f bands of uranium, so the real states at the Fermi level may be quite different.", "r²SCAN can give a metal moments that are too large, or that the real one lacks, and can choose the wrong order."], "structure": {"cell": {"a": 3.812, "c": 6.742}, "sites": [["U", "2d", "1/3", "2/3", 0.2879], ["N", "2d", "1/3", "2/3", 0.6306], ["S", "1a", 0, 0, 0]], "relaxed_in": "r²SCAN", "starting_structure": "a calculated one from the Materials Project"}, "values": {"is_altermagnet": false, "largest_spin_moment_within_a_sphere_μB": 1.51}, "measured": ["Measured: ordered moment 1.4 μB (for U, at 4 K, by neutron diffraction).", "Measured: ordered moment 1.3 μB (for U, 4.2 K).", "Measured: ordered moment 1.4 μB (for U, 4 K, neutron diffraction)."], "ground_state": {"method": "r²SCAN", "program": "dft", "energy_above_hull_meV_per_atom": 0, "magnetic_order": "antiferromagnetic"}, "notes_on_the_results": {"notes": ["In the calculated order, spins are parallel out to 3.81 Å, and opposed in all of the U–U pairs at 4.46 Å and in none at 5.25 Å. The real crystal's pattern can be another.", "It isn't an altermagnet, since a translation takes one spin's atoms to the other's, which makes the two spins' bands the same at every k-point. None of the orders that were searched is one."]}}